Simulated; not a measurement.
{"property": "migration barrier of a dopant or an impurity", "host": "HfSiO4", "host_structure": "zircon-type", "guest": "H", "defect": "interstitial H", "charge": -1, "unpaired_electrons": 0, "choice_of_charge": "A rough first look in r²SCAN tried the charges +1 and −1. This one was taken as the lowest of those over part of the gap. It needn't be the stable one at a given Fermi level.", "definition": "The highest point of the lowest path that was found on which the guest can travel without end in at least one direction, counted from the defect's lowest form (a form is a relaxed local minimum), at a fixed charge and spin. As for diffusion in equilibrium, the path needn't pass through that form, though a guest that starts there has to get out of it first. The guest may take a host atom's site while that atom stays beside it (within 3.3 Å for the lowest form, unless the path has a lower one, and about 4.7 Å on the way, or 0.3 Å more in the larger cell). It leaves out the energy to form the defect, and any trapping at others.", "method": "Plane-wave PAW DFT in our DFT code, on the host's r²SCAN lattice, with the supercell fixed and all atoms free. Forms were relaxed from many starts and joined by climbing-image elastic bands, in r²SCAN at 420 eV, in 96 sites with one mean-value k-point. The search then went on from its low forms and hops in 324 sites with the Γ point. In all it took 51 relaxations and 21 bands in r²SCAN. r²SCAN's barrier is from single points on the deciding structures, at 520 eV with one mean-value k-point. HSE06's adds to each of those the change from r²SCAN to HSE06 in the 96-site cell, where both relaxed the forms and the bands. HSE06 had no search of its own. The barrier has no spin polarisation. Single points at 420 eV, with the searches' k-points, then tested the lowest form and the highest saddle against r²SCAN's triplet and, if that lay under 2.5 eV above, against a start with opposite spins. Warnings about magnetism can come from those. A charged cell has a uniform background, and no correction, which would nearly cancel in a barrier. There is no zero-point, thermal, spin–orbit or added dispersion term.", "known_errors": "Against measured barriers of interstitials, r²SCAN missed 13 in covalent semiconductors, mostly silicon, by 0.11 eV on average (at worst 0.75 too low); 5 of H, Li and He in TiO₂, SnO₂ and In₂O₃ by 0.42 eV on average (at worst 1.15 too low); and 10 loosely measured ones, most in nitrides, by 0.43 eV on average (at worst 1.15 too low). HSE06 did about as well. None was of a halogen or in HfO₂, ZrO₂ or Al₂O₃, and a measured barrier can include trapping or be along a harder direction. The search can miss a lower form or path. A second one, with other random starts and twice the effort, moved 3 of 97 barriers by over 0.1 eV. VASP, on the same structures, came within 0.02 eV of 18 r²SCAN barriers of closed-shell defects in hosts with a gap, on average, and 0.11 at worst.", "migration_barrier_eV": {"r2SCAN": 0.45, "HSE06": 0.45}, "r2SCAN_barrier_is_for_travel": "in all three dimensions", "directions": {"about": "These are r²SCAN's as relaxed, and those by extent count from form A. Directions and planes are in the conventional cell, and stand for their equivalents, which together may span more dimensions than one path does. All but the lowest had a lighter search, and so are upper bounds.", "r2SCAN_barriers_by_extent_of_travel_eV": {"in all three dimensions": 0.45}}, "path": {"about": "Structures and energies here are r²SCAN's as relaxed, before the final single points, and energies count from form A. A letter stands for all of a form's copies by symmetry, and a hop may be taken either way. Up to five of the lowest forms are listed, with those on the path. Other atoms than those named may lie well off their sites.", "forms": {"A": {"r2SCAN_energy_eV": 0.0, "is": "H between the sites. Nearest to the guest are 2 Si at 1.60 to 1.61 Å and 2 O at 2.04 Å."}, "B": {"r2SCAN_energy_eV": 0.72, "is": "H between the sites. Nearest to the guest are 2 Hf at 1.98 Å and 4 O at 2.11 to 2.18 Å."}}, "hops": [{"hop": 1, "between": ["A", "A"], "largest_moves": "H by 2.8 Å", "r2SCAN_energies_along_it_eV": [0.0, 0.13, 0.38, 0.45, 0.44, 0.27, 0.08, 0.0], "is_the_highest": true}], "a_sequence_of_hops_that_repeats": [1], "at_the_highest_saddle": "Nearest to the guest are 1 Si at 1.47 Å and 2 O at 2.09 Å."}, "r2SCAN_as_relaxed_by_sites_in_the_supercell_eV": {"96": 0.44, "324": 0.45, "96, for the larger cell's form and saddle": 0.44}, "structures": {"about": "The cells are the host's r²SCAN ones. The atoms are those within 4.5 Å of the guest, in Å from it, as r²SCAN relaxed them. The saddle needn't lie beside the lowest form.", "space_group": "I4_1/amd (141)", "conventional_cell_ang": [[6.582, 0.0, 0.0], [0.0, 6.582, 0.0], [0.0, 0.0, 5.971]], "supercell_ang": [[-9.872, 9.872, 8.957], [9.872, -9.872, 8.957], [9.872, 9.872, -8.957]], "lowest_form": ["H 0.00 0.00 0.00", "Si 1.45 0.00 -0.69", "Si -1.45 0.00 0.69", "O -0.42 0.01 1.99", "O 0.42 0.01 -1.99", "O 1.77 -1.24 0.37", "O -1.77 -1.24 -0.37", "O -1.76 1.25 -0.37", "O 1.76 1.25 0.37", "Hf 1.68 0.01 2.27", "Hf -1.68 0.01 -2.27", "O 2.77 0.01 -1.78", "O -2.77 0.01 1.78", "O 0.43 -3.25 -1.16", "O -0.43 -3.25 1.16", "O 0.43 3.26 -1.16", "O -0.43 3.26 1.16", "Hf 1.65 -3.26 0.75", "Hf -1.65 -3.26 -0.75", "Hf 1.65 3.27 0.75", "Hf -1.65 3.28 -0.75", "O 1.66 -2.07 2.68", "O -1.66 -2.07 -2.68", "O 1.66 2.08 2.68", "O -1.66 2.08 -2.68", "Hf 1.63 0.01 -3.72", "Hf -1.63 0.01 3.72", "O 3.76 0.01 1.87", "O -3.76 0.01 -1.87", "O 0.45 0.01 4.21", "O -0.45 0.01 -4.21", "O 1.66 -2.09 -3.34", "O -1.66 -2.09 3.34", "O 1.66 2.10 -3.34", "O -1.66 2.10 3.34", "Si 1.65 -3.28 -2.24", "Si -1.65 -3.28 2.24", "Si 1.65 3.30 -2.24", "Si -1.65 3.30 2.24"], "highest_saddle": ["H 0.00 0.00 0.00", "Si 1.04 -1.04 0.00", "O 1.65 0.00 1.27", "O 0.00 -1.66 -1.27", "O 0.01 2.19 -0.39", "O -2.19 -0.01 0.40", "O 2.34 -1.11 -1.07", "O 1.11 -2.34 1.07", "Si 1.21 2.08 -1.48", "Si -2.08 -1.21 1.48", "Hf 1.25 2.03 1.52", "Hf -2.03 -1.25 -1.52", "O -0.85 2.02 1.91", "O -2.02 0.85 -1.91", "Hf -2.06 2.06 0.00", "O 1.15 0.86 -2.55", "O -0.86 -1.15 2.56", "O 2.44 2.06 -0.42", "O -2.06 -2.44 0.42", "Hf 1.19 -1.27 -2.97", "Hf 1.27 -1.19 2.97", "O 1.20 0.87 3.47", "O -0.87 -1.20 -3.47", "Si -2.07 2.06 -2.99", "Si -2.06 2.07 2.99", "O -2.08 3.28 -1.91", "O -3.28 2.08 1.91", "O 1.24 3.28 -2.57", "O -3.28 -1.24 2.57", "O 3.32 2.14 1.92", "O -2.15 -3.32 -1.92", "O 1.25 4.16 1.10", "O -4.16 -1.25 -1.10", "O 3.36 -1.33 2.65", "O 1.33 -3.36 -2.65"]}, "warnings_in_any_run_including_those_set_aside": {"cutoff_below_recommended": "The cutoff of 420 eV is below the recommended 500 eV.", "changed_orbitals": "An atom's p, d or f electrons moved to other orbitals or atoms between two SCF runs.", "neb_electronic_states": "The barrier may be based on energies from two different electronic states.", "neb_end_point": "The last end point is at least 0.703 eV higher than another geometry on the same side of the energy maximum, so the barrier from this end point is underestimated."}, "run_times": ["a first look at one charge, with several r²SCAN relaxations side by side, in our DFT code (97 atoms): 283 s on 16 vCPUs (AMD EPYC).", "a stretch of the search, which is many r²SCAN relaxations and elastic bands, in our DFT code, 3 runs (97 to 325 atoms): 812 to 2,753 s each on 16 vCPUs (AMD EPYC).", "r²SCAN single point, in our DFT code, 2 runs (97 atoms): 19 to 24 s each on 16 vCPUs (AMD EPYC).", "r²SCAN single point, at the higher cutoff and on the finer mesh, in our DFT code, 2 runs (325 atoms): 132 to 150 s each on 16 vCPUs (AMD EPYC).", "relaxations in r²SCAN and then in HSE06, in our DFT code (97 atoms): 88 s on 16 vCPUs (AMD EPYC).", "elastic bands in r²SCAN and then in HSE06, with their ends' relaxations, in our DFT code (97 atoms): 393 s on 16 vCPUs (AMD EPYC).", "HSE06 single point, in our DFT code (97 atoms): 64 s on 16 vCPUs (AMD EPYC).", "r²SCAN single points that test a closed shell against spin-polarised states, in our DFT code, 3 runs (97 to 325 atoms): 69 to 420 s each on 16 vCPUs (AMD EPYC)."]}